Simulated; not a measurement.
{"material": "amorphous Zn₂₉Sn₂₈Zr₂₂Al₂₁ oxide", "nominal_atomic_percent": {"Al": 8.06, "O": 61.61, "Sn": 10.75, "Zn": 11.13, "Zr": 8.45}, "how_its_cells_were_made": "The learned potential PET-MAD-S 1.6 cooled 6 melts of about 99 atoms (starting temperature 3500 to 4100 K) at 78 to 91 K/ps, with its pressure corrected to DFT's, to 45% of their starting temperature, and then to 300 K in a few ps. VASP, in r²SCAN+rVV10 without spin, then relaxed each glass's atoms and volume at 0 K. Springs kept the hot anions from pairing. So fast a quench leaves more disorder than a real glass has, and the composition may really crystallise or unmix.", "cells": 6, "density": {"method": "The volume that VASP's r²SCAN+rVV10 gave after the learned potential's quench.", "known_error": "It was 4% from the measured density (root mean square) in 45 oxide glasses and dense films.", "g_per_cm3": 5.39}, "thermal_conductivity": {"method": "Calculated by the harmonic theory of Allen and Feldman, in r²SCAN+rVV10 without spin, by our plane-wave PAW DFT code. That relaxed each cell's atoms again at its volume, to 0.003 eV/Å, and found its force constants by perturbation theory, at 500 eV and Γ. They were interpolated to 4×4×4 wavevectors, with the long-ranged forces of the Born charges. A mode's diffusivity sums its couplings to the others by the heat flux, and we gave that sum's delta function a Gaussian's standard deviation of 1.2 meV, which is four spacings of the lower half of the modes. The modes have Bose–Einstein statistics, and the structure is frozen at every temperature. Anharmonicity, the long free paths of sound waves, any electrons' heat and a film's interfaces are left out.", "known_error": "It usually reads low, and it failed its check on films. For about 55 bulk oxide glasses at room temperature, it gave a median 0.8 of the measured value, and 0.65 to 1.1 for eight in ten. About a quarter of those were measured as diffusivities, which we multiplied by our own heat capacities. For 19 oxide and nitride films the median was 0.8 too, but that range was 0.5 to 1.6, and it predicted the changes between one laboratory's films no better than assuming none. In–Zn and In–Ga–Zn oxides read 0.45 to 0.75, and no oxide of Hf or Zr could be checked. Other temperatures are nearly unchecked, and the cold values can be much lower still, as Si₃N₄'s was at 100 K.", "numerical_tests": "In tests on three to fourteen oxide cells each, other k-points, a higher cutoff or HSE06 moved the value at 300 K by under 2%. Twice the atoms moved Al₂O₃'s by 2%, and SiO₂'s by −1 ± 8%. VASP's force constants, with our own sum, agreed within 3% in two cells.", "at_300_k_w_per_m_k": 0.868, "its_standard_error_over_the_cells": 0.01, "by_cell_at_300_k_w_per_m_k": {"1": 0.863, "2": 0.88, "3": 0.837, "4": 0.841, "5": 0.915, "6": 0.875}, "thermal_diffusivity_at_300_k_mm2_per_s": 0.345, "by_temperature_w_per_m_k": {"100 K": 0.438, "150 K": 0.603, "200 K": 0.723, "250 K": 0.808, "300 K": 0.868, "400 K": 0.944, "500 K": 0.986, "600 K": 1.01}}, "minimum_thermal_conductivity": {"method": "Cahill and Pohl's formula, for comparison, with the speeds of sound from Voigt's averages of VASP's r²SCAN+rVV10 elastic constants. For those a learned potential proposed how the ions follow a strain.", "known_error": "For about 75 oxides and nitrides, the value at 300 K was a median 1.0 times the measured one, and 0.7 to 1.6 for eight in ten. Such cells' Young's moduli average about a fifth under the measured ones, so the speeds are probably a tenth low.", "longitudinal_and_transverse_speeds_km_per_s": [5.69, 2.93], "at_300_k_w_per_m_k": 1.0, "at_high_temperature_w_per_m_k": 1.2}, "thermodynamics": {"method": "Our harmonic sums over the same r²SCAN+rVV10 modes of our DFT code, at constant volume.", "known_error": "They weren't checked against measurements. They leave out anharmonicity, expansion, the glass transition and the configurational entropy.", "heat_capacity_j_per_g_k": {"100 K": 0.188, "150 K": 0.286, "200 K": 0.364, "250 K": 0.423, "300 K": 0.467, "400 K": 0.524, "500 K": 0.556, "600 K": 0.576}, "vibrational_entropy_at_300_k_j_per_k_and_mole_of_atoms": 19.1, "zero_point_energy_mev_per_atom": 70.3}, "vibrations": {"method": "Our sums over the same harmonic r²SCAN+rVV10 modes and Allen–Feldman diffusivities of our DFT code, with the cells pooled. A participation ratio is 1 where all atoms share a mode's energy equally.", "known_error": "They weren't checked against measurements. In four cells of various glasses, VASP's wavenumbers agreed within about 5 cm⁻¹ (root mean square). So small a cell describes the lowest band poorly, and overstates a localised mode's participation ratio.", "columns": ["per cent of the modes", "their mean diffusivity in mm²/s", "per cent of the conductivity at 300 K", "their mean participation ratio at Γ", "per cent of the infrared intensity at Γ, by the Born charges of every cell"], "by_wavenumber_per_cm": {"0 to 50": [1.2, 1.12, 5.1, 0.19, 0.1], "50 to 100": [6.8, 0.507, 13.2, 0.22, 1.0], "100 to 150": [9.7, 0.444, 16.2, 0.3, 1.7], "150 to 200": [9.0, 0.405, 13.4, 0.37, 2.7], "200 to 250": [8.4, 0.362, 10.8, 0.4, 5.5], "250 to 300": [7.9, 0.307, 8.2, 0.4, 7.3], "300 to 350": [7.0, 0.263, 5.9, 0.39, 9.0], "350 to 400": [6.7, 0.248, 5.0, 0.34, 10.2], "400 to 450": [6.5, 0.264, 4.8, 0.34, 11.1], "450 to 500": [6.6, 0.269, 4.6, 0.33, 12.0], "500 to 550": [6.0, 0.272, 3.9, 0.29, 9.1], "550 to 600": [5.4, 0.267, 3.1, 0.28, 8.1], "600 to 650": [4.9, 0.244, 2.3, 0.24, 5.9], "650 to 700": [4.4, 0.206, 1.6, 0.21, 5.5], "700 to 750": [3.9, 0.195, 1.2, 0.16, 4.1], "750 to 800": [3.0, 0.15, 0.6, 0.12, 3.0], "800 to 850": [1.6, 0.132, 0.3, 0.08, 2.1], "850 to 900": [0.8, 0.058, 0.1, 0.04, 1.1], "900 to 950": [0.3, 0.076, 0.0, 0.04, 0.5], "950 to 1000": [0.1, 0.034, 0.0, 0.02, 0.2]}}, "dielectric_response": {"method": "Perturbation theory in r²SCAN+rVV10 by our DFT code, on a shifted 2×2×2 mesh, with the ions' part from the harmonic modes at Γ. One soft mode can dominate that part in a cell, so these are medians over every cell.", "known_error": "These weren't themselves checked against measurements. In 356 oxide cells both constants were a median 2% above those of a method in VASP, whose static constant erred by about 25% against measured oxides. That one was 1.6 to 1.8 times too high for five of nine films with much La or Zr, and only 0.4 to 0.6 of the four highest measured constants, those of Nb₂O₅, SrTa₂O₆, LaLuO₃ and a bismuth borate.", "electronic_dielectric_constant": 3.96, "static_dielectric_constant": 14.8, "mean_born_charges_e": {"Al": 2.93, "O": -2.15, "Sn": 4.04, "Zn": 2.18, "Zr": 4.92}}, "run_times": ["r²SCAN+rVV10 relaxation, perturbation theory with a field and Allen–Feldman sums in our DFT code, 6 runs (99 atoms): 477 to 647 s each on 16 vCPUs (AMD EPYC)."]}